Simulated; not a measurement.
{"title": "A matched pair for the selective deposition of Mo: MoO₂Cl₂, with SiMe₃(NMe₂) as the inhibitor, on Cl-covered Cu and on HfO₂", "precursor": "MoO₂Cl₂ [dichlorodioxomolybdenum]", "inhibitor": "SiMe₃(NMe₂) [(dimethylamino)trimethylsilane]", "co-reactant": "H₂ [hydrogen]", "series": ["Selective deposition: MoO₂Cl₂ [dichlorodioxomolybdenum], after SiMe₃(NMe₂) [(dimethylamino)trimethylsilane], on two surfaces. The first is each member in turn, and the second is amorphous HfO₂ with 6.7 OH per nm²"], "method": "Plane-wave PAW DFT, on periodic slabs. Learned potentials quenched any glass and proposed the poses and paths, and r²SCAN+rVV10 refined the lowest, so it gives the structures, bond lengths and charges. The other functionals' energies are single points on those structures, with hybrids only where the slab has a gap. A lower pose or path may exist, and only a few sorts of first reaction were searched. On a layer those were up to three sorts at what is left of the surface, and one attack on the inhibitor.", "known_errors": "Such calculations failed our test of whether they predict a measured selectivity. A kinetic rule, which we fixed beforehand, turned their energies into a call of growth on one surface, on the other, or with no selectivity. It was right for 22 of 50 published cases (44%), where always saying “no selectivity” is right for 25. Of the 25 selective cases it got 6 and had 3 backwards, and it called 9 of the other 25 selective. Where all the functionals agreed it was right for 19 of 38. On 24 further cases it got 11, as does that same guess. This tests the slabs, the energies and that rule together, and says nothing of any one energy's accuracy. The simpler comparisons of rates that are given here weren't tested themselves, and neither they nor the methods' agreement should be read as a forecast of whether or where a film grows. Each surface is one small, ideal patch, which is taken to stay as it is. A rate is that of the most reactive site that was found, however scarce, so a face with few such sites can seem as reactive as one with many. Steps, grain boundaries, dirt, later reactions, the precursor's decomposition in the gas and the growth of nuclei are left out, so a ratio of first steps' rates isn't a film's selectivity. This method's transition states missed our check against measurements: r²SCAN+rVV10 put 18 of 19, mostly of small molecules on silicon and metals, lower against the gas than experiments do, and was off by 0.38 eV on average (76% of their mean size, or 3.7 decades in a rate at 250 °C), and rev-vdW-DF2 by 0.30 eV (59%). A second check judged r²SCAN+rVV10's mean errors by pass marks that we fixed beforehand. Its measurements are mostly of small molecules, and its desorptions mostly of weakly bound ones, near 200 K. The 55 free-energy barriers to desorption from metals were 22% off, mostly too high, which passes, but is no better than guessing one value for all (rev-vdW-DF2 was 30% off, mostly too low, and misses). Without Au and Ag r²SCAN+rVV10's error is 32%, which would miss. The 31 on bare oxides and graphite were 18% off, which passes (rev-vdW-DF2 was 29% off, and misses). The 20 prefactors of desorption were 1.5 decades off, mostly too high, which only just passes, but is no better than guessing one value for all. The 16 free-energy barriers to a first reaction on metals were 26% off, mostly too low, which misses (rev-vdW-DF2 was 26% off, mostly too low, and misses). The 14 free-energy barriers to a layer's decomposition on metals were 51% off, mostly too high, which misses, and is no better than guessing one value for all (rev-vdW-DF2 was 50% off, and misses). The worst was four times too high, in a perfect layer that left its fragments no free site, and 3 more layers gave no value. The 10 chances that a precursor reacts at a collision were 4.2 decades off, too high in 8, which misses, and is no better than guessing one value for all (rev-vdW-DF2 was 4.0 decades off, too high in 8, and misses). About half of those references are our estimates from the dose that saturates a face, whereas the calculation is for its best site. The 12 chances that H₂ or CH₄ reacts at a collision with a metal were 1.6 decades off, too high in 12, which passes (rev-vdW-DF2 was 1.0 decades off, too high in 10, and passes). The 43 full layers' densities were 27% off, which misses. On metals the outcome was right for 42 of 43 molecules that react on heating, and 18 of 27 that leave whole, which misses. Another 5 of its slowest cases hadn't ended. No rate was checked for a precursor of Mo, Ru or Hf, on a native oxide, or for any precursor on a layer.", "definitions": "Energies are electronic ones, in eV, with no zero-point term. A binding energy, a top and a reaction energy count from the surface and the molecule apart, and are negative where they lie lower. A reaction's top is its highest saddle, or what stands in for one, and its products may lie higher still. Its barrier is that top above the whole molecule's bound state, as it's given. No barrier was searched between that state and the gas or a path's start, so the desorption barrier is taken as the binding's size. A reaction's values are those of the site where its path was followed, and its product may lie lower at another. A table of the fastest reaction's rates takes each method's own fastest at each temperature. But on a layer each reaction's way in from the gas was followed too, and gives the top where it's the harder step. A layer's loss counts from the intact layer, with any co-reactant apart. It's that of one of the better-held molecules, so a weaker one may go sooner, and the last ones later. A method that has no value for it is given r²SCAN+rVV10's in the fates. Those and the uptakes are a freshly dosed layer's, before any co-reactant. A star marks what is bound to the surface, and ·H a molecule or ligand that has taken up a hydrogen.", "rates": {"about": "Rates are by transition-state theory, from each named method's energies on r²SCAN+rVV10's structures, with a value for each temperature. The spread is the range of the methods' logarithms. rev-vdW-DF2 and optB88-vdW are close kin, so their agreement shows little. Gases are ideal, with their translation, rigid rotation, symmetry number and spin. Calculated vibrations are r²SCAN+rVV10's harmonic ones, of the whole molecule and of the surface's light atoms that it engages. A small imaginary one counts as real, and any under 50 cm⁻¹ is raised to that. Vibrations from the clean face are r²SCAN+rVV10's harmonic ones for the same sort of state without the inhibitor, so they leave out any entropy that crowding takes. Estimated vibrations come from a rule of ours, which turns a gas's rigid motions into soft vibrations and is fitted to calculated ones, so their prefactors are only typical ones. On 919 calculated states, most of them outside that fit, it misses the free energy's thermal part by 12% on average (about 13-fold in a rate at 280 °C), and by far more with bulky ligands, so it's shifted to match a like calculated state where there is one. Every site is taken to cover 0.2 nm², to match the calculated one, to ignore its neighbours and to trap each molecule that strikes it while it's empty. Desorption follows from that by detailed balance. “At once” marks a constant over kT/h, about 10¹³ s⁻¹, where this theory fails and no spread is given. A reaction's rate is how fast an unreacted site is converted for good, if that were its only reaction. A product can fall back until its by-product leaves, or until a further step uses it up, which is assumed to take a second. Only the time that a site spends unreacted is counted, so a rate can exceed that step's. A layer's group that leaves as a molecule counts as lost only once it's in the gas. An H atom that splits off an arriving molecule on a metal is assumed not to return. The rate includes the wait for a molecule, so it can't exceed the collisions, and methods that all reach that limit may still differ on the barrier. Tunnelling, other conformers and a weakly bound molecule's free gliding are left out, so the spread isn't the whole error. These are single steps on an ideal face, and not rates of growth.", "celsius": [250, 400, 550], "pressures_Pa": {"precursor": 10, "inhibitor": 100, "co-reactant": 100}}, "surfaces": {"Cl-covered Cu": {"is": "Cu(100), with half a layer of Cl in fourfold hollows (c(2×2))", "work_function_eV": {"r²SCAN+rVV10": 5.36}}, "HfO₂": {"is": "amorphous HfO₂ with 6.7 OH per nm²", "note": "This is one patch of 1.2 nm² of one glass, whose sites differ from each other and from other patches'.", "slab's_band_edges_from_the_vacuum_eV": {"r²SCAN+rVV10": {"highest_filled": -5.69, "lowest_empty": -1.4}, "HSE06-D3(BJ)": {"highest_filled": -6.39, "lowest_empty": -1.07}}}}, "precursor_on_the_clean_surfaces": {"Cl-covered Cu": {"cell": "1.01 nm², 72 atoms before the gas, 4×4 k-points and 540 eV", "whole_molecule": {"held_by": "no bond or hydrogen bond, going by distances", "shortest_distances_Å": {"its Mo to the face's Cl": 3.42}, "bader_charge_of_the_bound_molecule_e": -0.01, "binding_energy_eV": {"r²SCAN+rVV10": -0.43, "rev-vdW-DF2": -0.34, "optB88-vdW": -0.49, "spread": "0.15 eV (35%)"}, "vibrations": "calculated", "desorption": {"log10_rate_constant_per_second": {"r²SCAN+rVV10": ["at once", "at once", "at once"], "rev-vdW-DF2": ["at once", "at once", "at once"], "optB88-vdW": [12.7, "at once", "at once"]}}}, "fastest_reaction_by_r²SCAN+rVV10_at_400_C": {"equation": "MoO₂Cl₂ → MoO₂Cl₂, which only trades Cl with the face, and is left with no bond to it", "doubts": ["Some of these results are doubtful; see the notes after them."], "sort": "scission of its Mo–Cl bond", "lengths_at_its_top_Å": {"Mo–Cl, parting": 3.01}, "bader_charge_of_the_gas's_atoms_at_its_end_e": -0.09, "barrier_eV": {"r²SCAN+rVV10": 0.62, "rev-vdW-DF2": 0.68, "optB88-vdW": 0.65, "spread": "0.06 eV (10%)"}, "reaction_energy_eV": {"r²SCAN+rVV10": -0.43, "rev-vdW-DF2": -0.34, "optB88-vdW": -0.48, "spread": "0.14 eV (33%)"}, "vibrations": "calculated", "log10_prefactor_per_second_at_400_C": 11.5, "notes_on_the_results": {"doubts": ["By r²SCAN+rVV10 at 400 °C its product mostly falls back, so its rate rests on the assumed further step, and would be higher if that is quicker.", "One of its bonds parts where no saddle was located, so its saddle is that of another stage.", "Its saddle is very loose, or another motion's.", "Its product is a neutral MoO₂Cl₂ with no bond to the face, which could desorb. That wasn't calculated, so its rate isn't that of anything's staying, and leaves out any escape before that product falls back."]}}, "other_reactions": [{"equation": "Cl* + MoO₂Cl₂ → MoO₂Cl₃*, bound by one of its O in the place of that Cl", "doubts": ["Some of these results are doubtful; see the notes after them."], "r²SCAN+rVV10": {"reaction_energy_eV": 0.37}, "notes_on_the_results": {"doubts": ["At 400 °C its product mostly falls back.", "Its product is only a shoulder just past the saddle, and no settled form of it was found.", "One of its bonds parts where no saddle was located, so its saddle is that of another stage.", "Its saddle is very loose, or another motion's."]}}, {"equation": "MoO₂Cl₂ → MoOCl₂* + O*", "r²SCAN+rVV10": {"reaction_energy_eV": 1.37}, "notes_on_the_results": {"doubts": ["At 400 °C its product mostly falls back."]}}]}, "HfO₂": {"cell": "1.19 nm², 105 atoms before the gas, 1×1 k-points and 540 eV", "doubts": ["Some of these results are doubtful; see the notes after them."], "whole_molecule": {"held_by": "2 bonds between its Mo and the face's O, 1 bond between its O and the face's Hf, 1 hydrogen bond between its Cl and the face's H and 1 hydrogen bond between its O and the face's H", "shortest_distances_Å": {"its Mo to the face's O": 2.07, "its O to the face's Hf": 2.21, "its Cl to the face's H": 2.14}, "its_most_stretched_bond": "Mo–Cl, by 9%", "bader_charge_of_the_bound_molecule_e": -0.22, "binding_energy_eV": {"r²SCAN+rVV10": -1.92, "rev-vdW-DF2": -1.5, "optB88-vdW": -1.7, "HSE06-D3(BJ)": -1.88, "ωB97M-V": -1.86, "spread": "0.42 eV (22%)"}, "vibrations": "calculated", "desorption": {"log10_prefactor_per_second_at_400_C": 18.1, "log10_rate_constant_per_second": {"r²SCAN+rVV10": [0.8, 4.7, 7.1], "rev-vdW-DF2": [4.8, 7.8, 9.7], "optB88-vdW": [3.0, 6.4, 8.5], "HSE06-D3(BJ)": [1.3, 5.0, 7.4], "ωB97M-V": [1.4, 5.1, 7.5], "spread": [4.0, 3.1, 2.6]}}}, "fastest_reaction_by_r²SCAN+rVV10_at_400_C": {"equation": "O–H* + MoO₂Cl₂ → O–MoO₂Cl* + HCl", "doubts": ["Some of these results are doubtful; see the notes after them."], "sort": "exchange of its Cl with the face's O–H", "lengths_at_its_top_Å": {"O–H, parting": 1.37, "H–Cl, forming": 1.44, "Mo–O, forming": 1.89}, "barrier_eV": {"r²SCAN+rVV10": 0.59, "rev-vdW-DF2": 0.48, "optB88-vdW": 0.54, "HSE06-D3(BJ)": 0.46, "ωB97M-V": 0.71, "spread": "0.25 eV (42%)"}, "reaction_energy_with_the_by_product_in_the_gas_eV": {"r²SCAN+rVV10": -1.02, "rev-vdW-DF2": -0.77, "optB88-vdW": -0.89, "HSE06-D3(BJ)": -1.1, "ωB97M-V": -1.01, "spread": "0.33 eV (32%)"}, "the_same_with_the_product_settled_to_a_lower_form_which_the_rates_do_not_use_eV": {"r²SCAN+rVV10": -1.22, "rev-vdW-DF2": -0.93, "optB88-vdW": -1.05, "HSE06-D3(BJ)": -1.31, "ωB97M-V": -1.21, "spread": "0.38 eV (31%)"}, "desorption_barrier_of_the_by_product_eV": {"r²SCAN+rVV10": 0.36, "rev-vdW-DF2": 0.33, "optB88-vdW": 0.36, "HSE06-D3(BJ)": 0.38, "ωB97M-V": 0.28, "spread": "0.10 eV (28%)"}, "vibrations": "calculated", "log10_prefactor_per_second_at_400_C": 12.4, "notes_on_the_results": {"doubts": ["An approximate top stands in for its transition state, so its rate is rough.", "Its top is a saddle that a separate search of ours found, and wasn't converged again here."]}}, "other_reactions": [{"equation": "MoO₂Cl₂ → MoO₂Cl* + Cl*", "doubts": ["Some of these results are doubtful; see the notes after them."], "r²SCAN+rVV10": {"reaction_energy_eV": -1.87}, "notes_on_the_results": {"doubts": ["At 400 °C its product mostly falls back.", "One of its bonds parts where no saddle was located, so its saddle is that of another stage.", "Its saddle is very loose, or another motion's."]}}, {"equation": "O–H* + MoO₂Cl₂ → O–MoOCl₂(OH)*", "doubts": ["Some of these results are doubtful; see the notes after them."], "r²SCAN+rVV10": {"reaction_energy_eV": -1.96}, "notes_on_the_results": {"doubts": ["At 400 °C its product mostly falls back.", "Its reaction energy is that of a lower form of the product, to which no way was calculated."]}}], "notes_on_the_results": {"doubts": ["D3's coefficients for Mo switch near these structures, by a step of about 0.09 eV for each such atom, so HSE06-D3(BJ)'s values are less sure."]}}}, "inhibitor_on_the_clean_surfaces": {"Cl-covered Cu": {"cell": "1.01 nm², 72 atoms before the gas, 4×4 k-points and 510 eV", "whole_molecule": {"held_by": "no bond or hydrogen bond, going by distances", "shortest_distances_Å": {"its N to the face's Cl": 3.16}, "bader_charge_of_the_bound_molecule_e": 0.12, "binding_energy_eV": {"r²SCAN+rVV10": -0.58, "rev-vdW-DF2": -0.55, "optB88-vdW": -0.76, "spread": "0.21 eV (36%)"}, "vibrations": "calculated", "desorption": {"log10_rate_constant_per_second": {"r²SCAN+rVV10": [12.3, "at once", "at once"], "rev-vdW-DF2": [12.6, "at once", "at once"], "optB88-vdW": [10.6, 11.9, 12.8], "spread": [2.0, null, null]}}}, "fastest_reaction_by_r²SCAN+rVV10_at_400_C": {"equation": "SiMe₃(NMe₂) → C₅H₁₄NSi* + H*, by C–H scission, on the face's metal atoms", "doubts": ["Some of these results are doubtful; see the notes after them."], "sort": "scission of one of its C–H bonds on the face's metal atoms", "lengths_at_its_top_Å": {"C–H, parting": 1.81}, "bader_charge_of_the_gas's_atoms_at_its_end_e": 0.45, "barrier_eV": {"r²SCAN+rVV10": 1.56, "rev-vdW-DF2": 1.51, "optB88-vdW": 1.53, "spread": "0.05 eV (3%)"}, "top_eV": {"r²SCAN+rVV10": 0.98, "rev-vdW-DF2": 0.96, "optB88-vdW": 0.77, "spread": "0.21 eV (21%)"}, "reaction_energy_eV": {"r²SCAN+rVV10": 0.21, "rev-vdW-DF2": 0.23, "optB88-vdW": 0.05, "spread": "0.18 eV (86%)"}, "vibrations": "calculated", "log10_prefactor_per_second_at_400_C": 11.5, "notes_on_the_results": {"doubts": ["By r²SCAN+rVV10 at 400 °C its H could return within a second, so its rate holds only if that H is carried off."]}}, "log10_rate_of_the_fastest_reaction_per_site_per_second": {"r²SCAN+rVV10": [-9.6, -7.5, -6.1], "rev-vdW-DF2": [-9.4, -7.4, -6.0], "optB88-vdW": [-7.5, -5.9, -4.8], "spread": [2.1, 1.6, 1.3]}, "other_reactions": [{"equation": "SiMe₃(NMe₂) → C₅H₁₄NSi* + H*, by C–H scission, with the H going to the face's Cl", "doubts": ["Some of these results are doubtful; see the notes after them."], "r²SCAN+rVV10": {"top_eV": 1.62, "reaction_energy_eV": 0.99}, "notes_on_the_results": {"doubts": ["At 400 °C its product mostly falls back.", "Its reaction energy is that of a lower form of the product, to which no way was calculated."]}}]}, "HfO₂": {"cell": "1.19 nm², 105 atoms before the gas, 1×1 k-points and 540 eV", "whole_molecule": {"held_by": "1 bond between its N and the face's Hf", "shortest_distances_Å": {"its N to the face's Hf": 2.73}, "its_most_stretched_bond": "Si–N, by 4%", "bader_charge_of_the_bound_molecule_e": 0.02, "binding_energy_eV": {"r²SCAN+rVV10": -1.17, "rev-vdW-DF2": -0.89, "optB88-vdW": -1.18, "HSE06-D3(BJ)": -1.27, "ωB97M-V": -1.31, "spread": "0.42 eV (36%)"}, "vibrations": "calculated", "desorption": {"log10_prefactor_per_second_at_400_C": 19.1, "log10_rate_constant_per_second": {"r²SCAN+rVV10": [9.3, 11.5, 12.9], "rev-vdW-DF2": [12.1, "at once", "at once"], "optB88-vdW": [9.3, 11.5, 12.8], "HSE06-D3(BJ)": [8.4, 10.8, 12.3], "ωB97M-V": [8.0, 10.5, 12.0], "spread": [4.1, null, null]}}}, "fastest_reaction_by_r²SCAN+rVV10_at_400_C": {"equation": "O–H* + SiMe₃(NMe₂) → O–SiMe₃* + HNMe₂", "sort": "exchange of its NMe₂ with the face's O–H", "lengths_at_its_top_Å": {"O–H, parting": 1.67, "H–N, forming": 1.04, "Si–O, forming": 1.85}, "barrier_eV": {"r²SCAN+rVV10": 0.76, "rev-vdW-DF2": 0.59, "optB88-vdW": 0.73, "HSE06-D3(BJ)": 0.84, "ωB97M-V": 0.98, "spread": "0.39 eV (51%)"}, "top_eV": {"r²SCAN+rVV10": -0.41, "rev-vdW-DF2": -0.29, "optB88-vdW": -0.45, "HSE06-D3(BJ)": -0.43, "ωB97M-V": -0.33, "spread": "0.16 eV (39%)"}, "reaction_energy_with_the_by_product_in_the_gas_eV": {"r²SCAN+rVV10": -0.96, "rev-vdW-DF2": -0.85, "optB88-vdW": -0.94, "HSE06-D3(BJ)": -1.02, "ωB97M-V": -0.95, "spread": "0.17 eV (18%)"}, "desorption_barrier_of_the_by_product_eV": {"r²SCAN+rVV10": 0.95, "rev-vdW-DF2": 0.84, "optB88-vdW": 1.01, "HSE06-D3(BJ)": 0.97, "ωB97M-V": 0.93, "spread": "0.17 eV (18%)"}, "vibrations": "calculated", "log10_prefactor_per_second_at_400_C": 11.7}, "log10_rate_of_the_fastest_reaction_per_site_per_second": {"r²SCAN+rVV10": [0.4, -0.3, -0.6], "rev-vdW-DF2": [-0.8, -1.1, -1.4], "optB88-vdW": [0.7, 0.0, -0.4], "HSE06-D3(BJ)": [0.5, -0.1, -0.5], "ωB97M-V": [-0.4, -0.9, -1.1], "spread": [1.5, 1.1, 1.0]}, "other_reactions": [{"equation": "SiMe₃(NMe₂) → SiMe₃* + NMe₂*, with further changes of bonds", "doubts": ["Some of these results are doubtful; see the notes after them."], "r²SCAN+rVV10": {"top_eV": 0.26, "reaction_energy_eV": -1.41}, "notes_on_the_results": {"doubts": ["Bonds other than its own changed too, and the energies include that.", "Its reaction energy is that of a lower form of the product, to which no way was calculated."]}}]}}, "inhibitor_layers": {"Cl-covered Cu": {"no_layer": "No layer was built, since by r²SCAN+rVV10 the whole molecule leaves within a second even at 100 °C, and no reaction that was found would leave a lasting product within an hour at 1 kPa and up to 400 °C."}, "HfO₂": {"height_Å": 3.5, "bonds_to_the_face": {"Si–O": {"for_each_molecule": 1.0, "mean_Å": 1.66}}, "share_of_the_face_hidden_from_above": 0.76, "widest_opening_from_above_Å": 3.5, "widest_opening_with_one_missing_Å": 5.1, "face's_protons_left_in_the_cell": {"O–H": 5}, "energy_of_adding_the_first_eV": {"r²SCAN+rVV10": -1.02, "rev-vdW-DF2": -0.89, "optB88-vdW": -1.01, "HSE06-D3(BJ)": -1.08, "ωB97M-V": -1.03, "spread": "0.19 eV (19%)"}, "loss_by_heat": {"equation": "C₃H₉OSi* + H* → C₃H₁₀OSi", "top_eV": {"r²SCAN+rVV10": 0.8, "rev-vdW-DF2": 0.73, "optB88-vdW": 0.74, "HSE06-D3(BJ)": 0.8, "ωB97M-V": 0.88, "spread": "0.15 eV (19%)"}, "note": "In r²SCAN+rVV10 its top is crossed far faster than this, and the rate is set by the escape of what leaves.", "reaction_energy_with_the_by_product_adsorbed_eV": {"r²SCAN+rVV10": 0.79, "rev-vdW-DF2": 0.72, "optB88-vdW": 0.72, "HSE06-D3(BJ)": 0.78, "ωB97M-V": 0.82, "spread": "0.10 eV (13%)"}, "reaction_energy_with_the_by_product_in_the_gas_eV": {"r²SCAN+rVV10": 2.28, "rev-vdW-DF2": 2.02, "optB88-vdW": 2.25, "HSE06-D3(BJ)": 2.31, "ωB97M-V": 2.36, "spread": "0.34 eV (15%)"}, "vibrations": "calculated", "log10_rate_per_molecule_per_second": {"r²SCAN+rVV10": [-2.8, 1.8, 4.7], "rev-vdW-DF2": [-0.3, 3.8, 6.3], "optB88-vdW": [2.0, 4.9], "HSE06-D3(BJ)": [-3.1, 1.6, 4.5], "ωB97M-V": [-3.6, 1.2, 4.2]}}, "loss_by_H₂": {"equation": "C₃H₉OSi* + H₂ → C₃H₁₀OSi + H*", "top_eV": {"r²SCAN+rVV10": 1.52, "rev-vdW-DF2": 1.53, "optB88-vdW": 1.58, "HSE06-D3(BJ)": 1.52, "ωB97M-V": 1.61, "spread": "0.09 eV (6%)"}, "reaction_energy_with_the_by_product_in_the_gas_eV": {"r²SCAN+rVV10": 2.01, "rev-vdW-DF2": 1.93, "optB88-vdW": 2.15, "HSE06-D3(BJ)": 1.98, "ωB97M-V": 1.98, "spread": "0.22 eV (11%)"}, "vibrations": "calculated", "log10_rate_per_molecule_per_second": {"r²SCAN+rVV10": [-12.2, -8.9, -6.7], "rev-vdW-DF2": [-12.3, -8.9, -6.8], "optB88-vdW": [-12.9, -9.3, -7.1], "HSE06-D3(BJ)": [-12.2, -8.8, -6.7], "ωB97M-V": [-13.1, -9.6, -7.3], "spread": [0.9, 0.8, 0.6]}}}}, "precursor_on_a_full_layer": {"HfO₂": {"note": "These take the layer as given, though r²SCAN+rVV10 doesn't show it to stay at 400 or 550 °C.", "cell": "1.19 nm², with 141 atoms in the slab and its layer, 1×1 k-points and a cutoff of 540 eV", "not_searched": ["The clean face's reaction O–H* + MoO₂Cl₂ → O–MoOCl₂(OH)* wasn't searched here."], "whole_molecule": {"held_by": "bonding of its Mo to the face's O and hydrogen bonding of its O to the face's H", "shortest_distances_Å": {"its O to the face's H": 1.75, "its Mo to the face's O": 2.07}, "height_of_its_Mo_above_the_undisturbed_layer's_highest_heavy_atom_Å": -3.2, "bader_charge_of_the_bound_molecule_e": -0.25, "binding_energy_eV": {"r²SCAN+rVV10": -1.19, "rev-vdW-DF2": -0.83, "optB88-vdW": -1.09, "HSE06-D3(BJ)": -1.43, "spread": "0.60 eV (50%)"}, "vibrations": "estimated", "desorption": {"log10_prefactor_per_second_at_400_C": 17.8, "log10_rate_constant_per_second": {"r²SCAN+rVV10": [6.8, 9.2, 10.8], "rev-vdW-DF2": [10.3, 12.0, 13.0], "optB88-vdW": [7.7, 10.0, 11.4], "HSE06-D3(BJ)": [4.5, 7.5, 9.4], "spread": [5.8, 4.5, 3.6]}}}, "fastest_reaction_by_r²SCAN+rVV10_at_400_C": {"equation": "O–H* + MoO₂Cl₂ → O–MoO₂Cl* + HCl", "doubts": ["Some of these results are doubtful; see the notes after them."], "sort": "exchange of its Cl with the face's O–H", "lengths_at_its_top_Å": {"O–H, parting": 2.22, "H–Cl, forming": 1.3, "Mo–O, forming": 1.89}, "barrier_eV": {"r²SCAN+rVV10": 0.88, "rev-vdW-DF2": 0.82, "optB88-vdW": 0.8, "HSE06-D3(BJ)": 0.85, "spread": "0.08 eV (9%)"}, "top_eV": {"r²SCAN+rVV10": -0.32, "rev-vdW-DF2": -0.01, "optB88-vdW": -0.29, "HSE06-D3(BJ)": -0.58, "spread": "0.57 eV (178%)"}, "reaction_energy_with_the_by_product_in_the_gas_eV": {"r²SCAN+rVV10": -0.33, "rev-vdW-DF2": -0.16, "optB88-vdW": -0.36, "HSE06-D3(BJ)": -0.64, "spread": "0.48 eV (145%)"}, "vibrations": "calculated and from the clean face and estimated", "log10_prefactor_per_second_at_400_C": 13.2, "notes_on_the_results": {"doubts": ["Its saddle wasn't followed down to the reactants and the products.", "In the learned potential its products didn't keep the equation's bonds while they lay together on the surface, so only their energy apart is given.", "Other bonds changed too, or an inhibitor was pushed up, and the energies include that."]}}, "log10_rate_of_the_fastest_reaction_per_site_per_second": {"r²SCAN+rVV10": [2.2, 1.5, 1.2], "rev-vdW-DF2": [-0.8, -0.8, -0.7], "optB88-vdW": [1.9, 1.3, 1.0], "HSE06-D3(BJ)": [4.0, 3.4, 2.7], "spread": [4.8, 4.2, 3.4]}, "other_reactions": [{"equation": "MoO₂Cl₂ → MoO₂Cl* + Cl*", "doubts": ["Some of these results are doubtful; see the notes after them."], "r²SCAN+rVV10": {"top_eV": 0.03}, "notes_on_the_results": {"doubts": ["At 400 °C its product mostly falls back.", "Other bonds changed too, or an inhibitor was pushed up, and the energies include that."]}}, {"equation": "O–[C₃H₉Si]* + MoO₂Cl₂ → O–MoOCl₂(O[C₃H₉Si])*, where the inhibitor's group is in square brackets", "doubts": ["Some of these results are doubtful; see the notes after them."], "r²SCAN+rVV10": {"top_eV": 0.26}, "notes_on_the_results": {"doubts": ["At 400 °C its product mostly falls back.", "Its saddle wasn't followed down to the reactants and the products."]}}]}}, "precursor_on_a_layer_with_one_molecule_missing": {"HfO₂": {"note": "These take the layer as given, though r²SCAN+rVV10 doesn't show it to stay at 400 or 550 °C.", "cell": "1.19 nm², with 129 atoms in the slab and its layer, 1×1 k-points and a cutoff of 540 eV", "doubts": ["Some of these results are doubtful; see the notes after them."], "not_searched": ["The clean face's reaction O–H* + MoO₂Cl₂ → O–MoOCl₂(OH)* wasn't searched here."], "whole_molecule": {"held_by": "bonding of its Mo to the face's O, bonding of its O to the face's Hf and hydrogen bonding of its Cl to the face's H", "shortest_distances_Å": {"its Mo to the face's O": 2.08, "its O to the face's Hf": 2.37}, "height_of_its_Mo_above_the_undisturbed_layer's_highest_heavy_atom_Å": -3.4, "bader_charge_of_the_bound_molecule_e": -0.22, "binding_energy_eV": {"r²SCAN+rVV10": -1.61, "rev-vdW-DF2": -1.21, "optB88-vdW": -1.47, "HSE06-D3(BJ)": -1.74, "spread": "0.53 eV (33%)"}, "vibrations": "estimated", "desorption": {"log10_prefactor_per_second_at_400_C": 18.7, "log10_rate_constant_per_second": {"r²SCAN+rVV10": [3.4, 6.8, 9.0], "rev-vdW-DF2": [7.2, 9.8, 11.4], "optB88-vdW": [4.7, 7.8, 9.8], "HSE06-D3(BJ)": [2.1, 5.8, 8.1], "spread": [5.1, 4.0, 3.3]}}}, "fastest_reaction_by_r²SCAN+rVV10_at_400_C": {"equation": "O–H* + MoO₂Cl₂ → O–MoO₂Cl* + HCl", "sort": "exchange of its Cl with the face's O–H", "lengths_at_its_top_Å": {"O–H, parting": 1.11, "H–Cl, forming": 1.7, "Mo–O, forming": 1.92}, "barrier_eV": {"r²SCAN+rVV10": 0.75, "rev-vdW-DF2": 0.68, "optB88-vdW": 0.69, "HSE06-D3(BJ)": 0.73, "spread": "0.07 eV (9%)"}, "top_eV": {"r²SCAN+rVV10": -0.85, "rev-vdW-DF2": -0.54, "optB88-vdW": -0.78, "HSE06-D3(BJ)": -1.02, "spread": "0.48 eV (56%)"}, "reaction_energy_with_the_by_product_in_the_gas_eV": {"r²SCAN+rVV10": -0.74, "rev-vdW-DF2": -0.57, "optB88-vdW": -0.72, "HSE06-D3(BJ)": -0.94, "spread": "0.37 eV (50%)"}, "desorption_barrier_of_the_by_product_eV": {"r²SCAN+rVV10": 0.41, "rev-vdW-DF2": 0.37, "optB88-vdW": 0.47, "HSE06-D3(BJ)": 0.44, "spread": "0.10 eV (24%)"}, "vibrations": "calculated and from the clean face and estimated", "log10_prefactor_per_second_at_400_C": 13.2}, "log10_rate_of_the_fastest_reaction_per_site_per_second": {"r²SCAN+rVV10": [4.2, 4.1, 3.6], "rev-vdW-DF2": [3.6, 2.5, 1.8], "optB88-vdW": [4.2, 3.9, 3.2], "HSE06-D3(BJ)": [4.2, 4.2, 4.0], "spread": [0.6, 1.7, 2.2]}, "other_reactions": [{"equation": "MoO₂Cl₂ → MoO₂Cl* + Cl*", "doubts": ["Some of these results are doubtful; see the notes after them."], "notes_on_the_results": {"doubts": ["Its top is a constrained structure, and no saddle.", "At 400 °C its product mostly falls back.", "No top was located before its product, and none is given. A constrained structure beyond that product stands in for one in its rates, which would be about the same without it.", "Other bonds changed too, or an inhibitor was pushed up, and the energies include that."]}}, {"equation": "O–[C₃H₉Si]* + MoO₂Cl₂ → O–MoOCl₂(O[C₃H₉Si])*, where the inhibitor's group is in square brackets", "r²SCAN+rVV10": {"top_eV": 0.53, "reaction_energy_eV": -1.46}}], "notes_on_the_results": {"doubts": ["D3's coefficients for Mo switch near these structures, by a step of about 0.12 eV for each such atom, so HSE06-D3(BJ)'s values are less sure."]}}}, "comparison": {"about": "These are calculated steps on ideal slabs, and no forecast of whether or where a film grows, even where the methods agree. A rule that we built on such steps called 22 of 50 published cases of selective deposition rightly (44%), where always saying “no selectivity” gets 25. What follows comes from the same states as the rates above. The precursor's uptake is how often an empty site gains it for at least a second. Where the bound molecule stays that long, every collision is assumed to count, less any that a calculated saddle before that state turns back. Otherwise it's the collisions times the chance of its likeliest reaction that leaves its central atom there. It has a range where a product can fall back or carry that atom off, or where the whole molecule, if it ignored its neighbours, would fill most sites but leaves within a second, as the further step that uses that state up takes a second or no time. Where r²SCAN+rVV10 has a by-product leave within that second, its calculated exit is the further step, and gives no range. By our own criterion the inhibitor stays where a lone molecule takes the layer's form within 100 s at 100 Pa, and then can't return to the gas within a second. A form that loses an H to a metal, or an acidic one to a bare metallic nitride's N or a metal's adsorbed O (whose hop to the metal is assumed), stays instead unless it's over 0.2 eV uphill in free energy, with that H adsorbed or gone as H₂ at 0.1 Pa, and always where we lack the H's energy. The layer is then taken to be complete, unless heat removes one of its molecules, or takes one over the top of a scission on a metal (other than a β hydrogen's), within a second, which may only thin it, and the precursor then has no rate. Nor has it where a form that wouldn't last crosses such a top, or loses one of two fragments other than H, sooner than it returns to the gas. Otherwise, where no form stays the surface is taken to be clean, though a few molecules may still break there, and where only another form does, whose layer wasn't calculated, the precursor has no rate. A layer is full by our own cut-off on what a further molecule gains, and a missing molecule's site is as it was before the inhibitor came. Further bonds, cross-links and reactions of a molecule's leftover ligands are left out, and only a few sorts of loss were searched. A form that has given off a by-product is assumed not to return, though on a hydroxylated oxide it might, by taking a neighbouring OH's proton.", "the_inhibitor's_fate": {"Cl-covered Cu": {"r²SCAN+rVV10": ["doesn't stay", "doesn't stay", "doesn't stay"], "rev-vdW-DF2": ["doesn't stay", "doesn't stay", "doesn't stay"], "optB88-vdW": ["doesn't stay", "doesn't stay", "doesn't stay"]}, "HfO₂": {"r²SCAN+rVV10": ["stays", "thins or decomposes", "thins or decomposes"], "rev-vdW-DF2": ["stays", "thins or decomposes", "thins or decomposes"], "optB88-vdW": ["stays", "thins or decomposes", "thins or decomposes"], "HSE06-D3(BJ)": ["stays", "thins or decomposes", "thins or decomposes"], "ωB97M-V": ["stays", "thins or decomposes", "thins or decomposes"]}}, "log10_of_the_precursor's_uptake_on_Cl-covered Cu_over_that_on_HfO₂": {"without the inhibitor": {"r²SCAN+rVV10": ["-21.0 to -9.5", "-19.9 to -8.4", "-19.2 to -7.7"], "rev-vdW-DF2": ["-22.3 to -10.8", "-20.9 to -9.4", "-19.9 to -8.4"], "optB88-vdW": ["-20.6 to -9.1", "-19.6 to -8.1", "-18.9 to -7.4"], "spread": [1.7, 1.3, 1.0]}}, "at_400_C": {"the inhibitor": "By r²SCAN+rVV10, on Cl-covered Cu the inhibitor doesn't stay, and on HfO₂ it thins or decomposes. On HfO₂ heat removes a better-held molecule of the layer in about 10^-2 s (C₃H₉OSi* + H* → C₃H₁₀OSi, +2.3 eV). What that leaves can differ from the calculated gap.", "without the inhibitor": "By r²SCAN+rVV10, on Cl-covered Cu the precursor is taken up by reacting (Cl* + MoO₂Cl₂ → MoO₂Cl₃*, bound by one of its O in the place of that Cl), at under 10^-10 s⁻¹, or at about 10^-4 s⁻¹ if that product, which can fall back, is used up at once. On Cl-covered Cu part of that reaction's way has no calculated top, so the rate may be too high. On Cl-covered Cu that reaction may have an easier way than the one that is given, so the rate may be too low. On HfO₂ the precursor is taken up by reacting (O–H* + MoO₂Cl₂ → O–MoO₂Cl* + HCl), at very roughly 10^4 s⁻¹. On HfO₂ the top is approximate, so the rate is rough. Its calculated uptake is at least tenfold faster on HfO₂ by all 3 methods."}}}